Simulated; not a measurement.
{"formula": "RbAg3Zn4F12", "space_group": "Im-3", "property": "spin–orbit splittings at the band edges", "method": {"name": "r²SCAN with spin–orbit coupling", "program": "dft", "known_error": "In our tests on 11 semiconductors with no atom heavier than tellurium, r²SCAN's split-off energies were typically 5% under the measured ones (in Carrier and Wei, arXiv:cond-mat/0403409), while its gaps are usually too narrow, and its spin splittings have had only one test against measurement (Sakano et al., arXiv:1205.3005)."}, "notes": ["The bands, and so the gap, were made self-consistent with spin–orbit coupling, with no atom moved.", "The crystal has an inversion, which with time reversal keeps every level twofold, so no band's spins are split.", "The remaining notes are on the crystal's structure and ground state.", "r²SCAN puts Cu's and Ag's filled d levels too high, so such a compound's gap is typically 1 to 2 eV too narrow, and can close."], "structure": {"cell": {"a": 7.993}, "sites": [["Rb", "2a", 0, 0, 0], ["Ag", "6b", 0, 0.5, 0.5], ["Zn", "8c", 0.25, 0.25, 0.25], ["F", "24g", 0, 0.2176, 0.2834]], "relaxed_in": "r²SCAN", "starting_structure": "a calculated one from the Alexandria database"}, "values": {"r²SCAN_gap_without_the_coupling_eV": 2.29, "r²SCAN_gap_with_the_coupling_eV": 2.22, "valence_top_at": "Γ", "conduction_bottom_at": "Γ", "valence_split_off_energy_eV": 0.017, "valence_spin_splitting_meV": 0, "valence_spin_splitting_coefficient_α_eV_Å": 0, "conduction_spin_splitting_meV": 0, "conduction_spin_splitting_coefficient_α_eV_Å": 0}, "ground_state": {"method": "r²SCAN", "program": "dft", "energy_above_hull_meV_per_atom": 4, "magnetic_order": "none"}, "notes_on_the_results": {"notes": ["Without the coupling, the valence edge at Γ is a threefold level. With it, the edge there is fourfold, counting spins, and a twofold level lies 17 meV lower, which is the split-off energy.", "Without the coupling, the conduction edge isn't a threefold level that lies clear of the other bands, so it gets no split-off energy."]}, "run_times": {"this_property": ["r²SCAN+SOC single point with band energies (20 atoms, 32 k-points, with a search for the band edges over many further k-points): 18 s on 16 vCPUs (Intel Xeon)."]}}